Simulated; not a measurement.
{"formula": "YPd4", "space_group": "Imma", "property": "Bader charges", "method": {"name": "r²SCAN, with Bader's analysis of the density", "program": "our DFT code", "known_error": "In our tests on over 100 crystals, our DFT code's and VASP's mean charges of an element differed by 0.01 e in the median, and by about 0.3 e at most, in perchlorates, where our DFT code's match a calculation with all the electrons."}, "notes": ["Sites are numbered by element in the order of the structure's list, and are given only where an element's atoms differ by 0.05 e or more.", "A Bader charge is not an oxidation state: in a salt it's usually smaller, and in an alloy it also counts how the atoms share the space.", "Our own script averages the atoms' charges, and gives any maximum of the density on a bond between two like atoms of a non-metal or metalloid to those atoms.", "Electrons between the atoms, as in an electride, count as an atom's unless the density has a maximum there."], "values": {"mean_charges_e": {"Y": 1.77, "Pd": -0.44}, "charges_of_unlike_sites_e": {"Pd1": -0.5, "Pd2": -0.45, "Pd3": -0.41}, "mean_basin_volumes_Å3": {"Y": 13.4, "Pd": 17.9}}, "structure": {"cell": {"a": 4.341, "b": 5.681, "c": 13.773}, "sites": [["Y", "4e", 0, 0.25, 0.3936], ["Pd", "4a", 0, 0, 0], ["Pd", "4e", 0, 0.25, 0.6083], ["Pd", "8h", 0, 0.0119, 0.8045]], "relaxed_in": "r²SCAN", "starting_structure": "a calculated one from the Alexandria database"}, "ground_state": {"method": "r²SCAN", "program": "our DFT code", "energy_above_hull_meV_per_atom": 36, "magnetic_order": "none"}, "run_times": {"this_property": ["Our DFT code, r²SCAN single point with Bader charges (10 atoms, 540 k-points): 90 s on 4 vCPUs (Intel Xeon)."]}}